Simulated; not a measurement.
{"property": "migration barrier, by several methods", "host": "SiC", "host_structure": "4H", "defect": "interstitial Ru", "charge": 2, "unpaired_electrons": 0, "definition": "The highest point of the lowest path that was found on which the guest can travel without end in at least one direction, counted from the defect's lowest form (a form is a relaxed local minimum), at a fixed charge and spin. As for diffusion in equilibrium, the path needn't pass through that form, though a guest that starts there has to get out of it first. The guest may take a host atom's site while that atom stays beside it (within 3.3 Å for the lowest form, unless the path has a lower one, and about 4.7 Å on the way, or 0.3 Å more in the larger cell). It leaves out the energy to form the defect, and any trapping at others. That path is r²SCAN's, for travel within the (0 0 1) plane. A rough first look in r²SCAN tried the charges +4, +3, +2, +1 and 0, and set aside +4 and +3, for which it had no lowest form that held its carriers. This one was taken as the lowest of the rest over part of the gap. It needn't be the stable one at a given Fermi level.", "in_every_method": "The structures are r²SCAN's, in fixed supercells on the host's r²SCAN lattice, and the other methods' values are at those. A method shares the doubts of those that it builds on. There is no zero-point, thermal or spin–orbit term, and the two functionals have no added dispersion term. The values are for supercells with no spin polarisation, and a state with opposite moments on two parts of the defect can be lower. A charged cell has a uniform background, and no correction, which would nearly cancel in a barrier.", "check_against_measurements": "Only the two functionals were set against measurements of anything like this defect. The search can miss a lower form or path, which no later method would mend, and a measured barrier can include trapping or be along a harder direction.", "methods": [{"method": "r²SCAN", "program": "dft", "how": "Plane-wave PAW DFT, on the host's r²SCAN lattice, with the supercell fixed and all atoms free. Forms were relaxed from many starts and joined by climbing-image elastic bands, in r²SCAN at 420 eV, in 96 sites with one mean-value k-point. The search then went on from its low forms and hops in 400 sites with one mean-value k-point. In all it took 123 relaxations and 95 bands in r²SCAN. r²SCAN's barrier is from single points on the deciding structures, at 520 eV with 2×2×2 k-points. Those runs were made earlier, and aren't among the times below.", "known_error": "It missed 10 loosely measured barriers of interstitials, most in nitrides, by 0.43 eV on average (at worst 1.15 too low).", "barrier_eV": 3.26}, {"method": "HSE06", "program": "dft", "how": "r²SCAN's value, plus the change from r²SCAN to HSE06 in self-consistent single points, in 96 sites at 520 eV with one mean-value k-point.", "known_error": "With its own structures it did about as well as r²SCAN on those.", "barrier_eV": 3.45}, {"method": "RPA+ on r²SCAN's orbitals", "program": "dft", "how": "r²SCAN's value, plus the change from r²SCAN to exact exchange with random-phase correlation and a local short-range correction, evaluated once on r²SCAN's orbitals. That is for the whole cell of 96 sites at 500 eV, without the cores' correlation, at the one k-point (½, ½, 0).", "known_error": "It wasn't checked on this sort of defect, and was no nearer than r²SCAN to other guests' measured barriers. Another k-point moved its change by up to 0.24 eV in a test with a small gap, and by 0.03 or less in four others.", "barrier_eV": 3.38, "each_run_with_its_scf": ["11.2 minutes on 32 vCPUs, with 18 GiB", "10.8 minutes on 32 vCPUs, with 18 GiB"]}, {"method": "RPA+ on HSE06's orbitals", "program": "dft", "how": "HSE06's value, plus the change from HSE06 to exact exchange with random-phase correlation and a local short-range correction, evaluated once on HSE06's orbitals. That is for the whole cell of 96 sites at 500 eV, without the cores' correlation, at the one k-point (½, ½, 0).", "known_error": "It wasn't checked on this sort of defect, and was no nearer than r²SCAN to other guests' measured barriers. Other k-points moved its change by up to 0.05 eV in five hops in Si and Ge.", "barrier_eV": 3.44, "each_run_with_its_scf": ["12.0 minutes on 32 vCPUs, with 22 GiB", "12.4 minutes on 32 vCPUs, with 22 GiB"]}, {"method": "CCSD(T) embedded in RPA+", "program": "dft", "how": "The value in RPA+ on HSE06's orbitals, plus the change when coupled cluster with singles, doubles and perturbative triples replaces it for 94 electrons on and around 1 Ru, 4 Si and 10 C, in the same cell and at the same k-point. It keeps about 8 to 11 virtual natural orbitals for each occupied one, with an MP2 correction for more. The rest of the crystal stays in RPA+.", "known_error": "It wasn't checked on this sort of defect, and was no nearer than r²SCAN to other guests' measured barriers. A larger region or more virtual orbitals moved it by up to 0.03 eV in five simple closed-shell hops.", "doubts": ["Some of these results are doubtful; see the notes after them."], "barrier_eV": 3.53, "each_run_with_its_scf_and_rpa": ["107.2 minutes on 60 vCPUs, with 78 GiB", "109.2 minutes on 60 vCPUs, with 77 GiB"], "notes_on_the_results": {"doubts": ["The region's orbitals weren't clearly set apart from the rest in both structures, so the two regions may not be alike."]}}], "warnings_in_those_runs": {"correlation_precision": "With these settings, the correlated method runs partly below double precision."}, "structures": {"about": "r²SCAN's places in the smaller cell, in Å, of the atoms near the change, at the minimum and then at the saddle, where like atoms are paired by nearness. The saddle needn't lie beside the minimum, so the arrows needn't show a single hop, and an atom's periodic image may be nearer to the guest than the place that is shown. A star marks CCSD(T)'s region.", "unit_cell_ang": [[3.078, 0.0, 0.0], [-1.539, 2.665, 0.0], [0.0, 0.0, 10.077]], "supercell_ang": [[0.0, 0.0, 10.077], [0.0, 10.661, 0.0], [-9.233, -5.33, 0.0]], "atoms": ["Ru* 0.00 0.00 0.00 → -1.18 -0.02 -2.40", "Si* -1.53 -0.88 -3.22 → -1.53 -1.07 -4.22", "C* -1.53 -2.67 -3.82 → -1.53 -2.84 -3.97", "C* -1.55 -0.89 -1.31 → -1.61 -1.09 -0.97", "C* 0.00 0.00 -3.82 → 0.16 0.06 -3.98", "C* -3.07 0.01 -3.82 → -3.07 -0.01 -3.80", "C* -1.54 -0.89 -6.33 → -1.54 -0.92 -6.23", "Si* 0.00 -2.02 -0.76 → 0.04 -1.84 -0.60", "Si* -1.75 1.01 -0.76 → -1.64 1.13 -0.51", "Si* 1.75 1.01 -0.76 → 1.54 0.90 -0.67", "C* 0.00 -1.80 1.24 → 0.02 -1.79 1.29", "C* -1.56 0.90 1.24 → -1.56 0.90 1.31", "C* 1.56 0.90 1.24 → 1.53 0.89 1.21", "C* 0.00 1.79 -1.31 → 0.00 1.79 -1.31", "C* 1.55 -0.89 -1.31 → 1.50 -0.87 -1.32", "Si -1.54 -2.67 -5.72 → -1.53 -2.88 -5.83", "Si 0.00 1.77 -3.22 → 0.07 1.89 -3.28", "Si -3.08 0.01 -5.72 → -3.15 0.06 -5.74", "Si 0.00 0.00 -5.72 → 0.11 0.05 -5.83", "Si -1.59 -0.92 1.90 → -1.55 -0.92 1.84", "Si 0.00 1.84 1.90 → 0.02 1.80 1.83", "Si 1.59 -0.92 1.90 → 1.57 -0.89 1.83", "Si -3.10 1.79 -3.25 → -3.04 1.79 -3.16", "C -3.19 1.84 -1.37 → -3.16 1.88 -1.26", "Si 1.54 -0.88 -3.22 → 1.60 -0.89 -3.22", "Si -4.61 -0.88 -3.21 → -4.61 -0.91 -3.17", "Si -3.07 -3.55 -3.21 → -3.08 -3.57 -3.21", "C -1.54 2.66 -3.82 → -1.52 2.70 -3.84", "Si 0.00 -3.58 -3.25 → 0.03 -3.57 -3.21", "Si -3.09 -1.78 -0.66 → -3.20 -1.86 -0.59"]}, "run_times": ["r²SCAN single point, in the DFT code, 2 runs (97 atoms): 8 to 10 s each on 16 vCPUs (AMD EPYC).", "HSE06 single point, in the DFT code, 2 runs (97 atoms): 32 to 38 s each on 16 vCPUs (AMD EPYC).", "RPA+ single point on r²SCAN's orbitals, in the DFT code, 2 runs (97 atoms): 652 to 674 s each on 32 vCPUs (AMD EPYC).", "RPA+ single point on HSE06's orbitals, in the DFT code, 2 runs (97 atoms): 721 to 749 s each on 32 vCPUs (AMD EPYC).", "CCSD(T) within RPA+ single point on HSE06's orbitals, in the DFT code, 2 runs (97 atoms): 6,431 to 6,550 s each on 60 vCPUs (Intel Xeon)."]}